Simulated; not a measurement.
{"formula": "Fe(SO4)2", "space_group": "C2/m", "property": "magnetic moments under pressure", "method": {"name": "r²SCAN+U+rVV10 (U = 2.5 eV on Fe), from cells of slightly less and more volume with the shape and atoms relaxed, at 0 K", "program": "dft", "known_error": "In our tests of r²SCAN on three strongly magnetic metals, the net moment's fall with pressure was within 12% of the measured one in two of them, but three times too small in YFe₂, and in 29 crystals whose d ln m/d ln V was 1 or more, another meta-GGA found no magnetic order in half, and typically differed by a factor of two in the rest."}, "notes": ["Its molecules, chains or layers are only weakly bound to one another, so the modulus, and any slope per GPa, is rough.", "The remaining notes are on the crystal's structure and ground state.", "r²SCAN+U+rVV10 can choose the wrong magnetic order, or give one to a crystal that really has none."], "caution": "Some of these results are doubtful; see the notes after them.", "values": {"log_moment_slope_with_log_volume": 0.03, "hydrostatic_bulk_modulus_GPa": 29.1}, "structure": {"cell": {"a": 8.175, "b": 5.27, "c": 6.115, "beta": 90.75}, "sites": [["Fe", "2a", 0, 0, 0], ["S", "4i", 0.3556, 0, 0.7508], ["O", "4i", 0.2343, 0, 0.9279], ["O", "4i", 0.2826, 0, 0.532], ["O", "8j", 0.0391, 0.2724, 0.2248]], "relaxed_in": "r²SCAN+U+rVV10 (U = 2.5 eV on Fe)", "starting_structure": "a calculated one from the Alexandria database"}, "ground_state": {"method": "r²SCAN+U+rVV10", "program": "dft", "energy_above_hull_meV_per_atom": 86, "magnetic_order": "ferromagnetic", "kind_of_order_is_decided_in_this_method": false}, "notes_on_the_results": {"notes": ["With 2% less and more volume (steps of 0.02 in ln V), and the shape and atoms relaxed, in the same magnetic order, the pressure changes by +0.63 and −0.54 GPa, which is a bulk modulus of 29.1 GPa. Each 1% of volume changes a by 0.25%, b by 0.08% and c by 0.67%, and the angles too.", "The integral of the spin density's size, which is 0.56 μB per atom, changes by −0.05% when squeezed and by +0.05% when stretched, so d ln m/d ln V is 0.03. The net moment doesn't change.", "Its elastic constants didn't settle whether the structure is mechanically stable, and these results are for it with its symmetry kept.", "The remaining notes are on the crystal's structure and ground state.", "The crystal's relaxation moved far from the starting structure.", "The crystal's relaxation began in space group P-3m1 with 11 atoms in the primitive cell, and didn't keep that symmetry.", "The magnetic order is undecided, since the lowest states are too close to rank with confidence.", "The crystal comes out as a metal with its U, which suits insulators: a U favours moments, and an order of charges or orbitals that would open a gap can be missed."]}, "run_times": {"this_property": ["r²SCAN+U+rVV10 relaxation in a fixed cell, 7 runs (11 atoms, 672 k-points, spin-polarised): from 19 s (3 steps) to 52 s (6 steps) on 16 vCPUs (AMD EPYC), summing to 4.2 min."]}}